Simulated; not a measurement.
{"formula": "GdVO4", "space_group": "I4_1/amd", "property": "the elastic constants, and the bulk, shear and Young's moduli", "method": {"name": "small strains, starting from the crystal as relaxed in r²SCAN", "program": "VASP 6.6.1", "run_in": "r²SCAN", "as_run": ["VASP strained the relaxed crystal, in r²SCAN."], "in_general": "The cell is strained slightly along each independent direction, its atoms are relaxed, and the elastic constants are read from the stresses, in the ground state's own method and magnetic order. The moduli are Hill's means for a dense polycrystal at 0 K. They say how a perfect crystal gives at first, and nothing of when it yields or breaks. Our DFT code, VASP or ABINIT gives the forces and stresses, and our own scripts fit the constants to them. Outside our DFT code they also relax the atoms, and they correct VASP's stress for its cutoff."}, "notes": ["VASP strained the relaxed crystal, in r²SCAN."], "caution": "Some of these results are doubtful; see the notes after them.", "values": {"bulk_modulus_in_GPa": 134, "shear_modulus_in_GPa": 49, "Young's_modulus_in_GPa": 130}, "structure": {"origin_choice": 2, "cell": {"a": 7.214, "c": 6.34}, "sites": [["Gd", "4a", 0, 0.75, 0.125], ["V", "4b", 0, 0.25, 0.375], ["O", "16h", 0, 0.0676, 0.2032]], "relaxed_in": "r²SCAN", "starting_structure": "a measured one from the Crystallography Open Database"}, "notes_on_the_results": {"notes": ["Elastic constants in GPa (atoms relaxed under strains of about 1%, x along a and y in the plane of a and b): C₁₁ = 240, C₁₂ = 45.3, C₁₃ = 85.2, C₃₃ = 313, C₄₄ = 46.1, C₆₆ = 14.6.", "A polycrystal, by Hill's mean: bulk modulus 134 GPa, shear modulus 48.7 GPa, Young's modulus 130 GPa, Poisson's ratio 0.34. The crystal is so anisotropic that the mean is only a rough guide, since Reuss's and Voigt's bounds put the shear modulus between 37.6 and 59.9 GPa."]}, "run_times": {"this_calculation": ["The learned potential PET-OMat, finite-difference Hessian to precondition DFT's relaxation, 5 runs (12 atoms): 11 to 14 s each on 4 vCPUs (AMD EPYC), summing to 61 s.", "VASP, r²SCAN relaxation in a fixed cell for the elastic constants, 5 runs (12 atoms, 5×5×5 k-mesh, spin-polarised): from 9.4 min (2 steps) to 26 min (4 steps) on 16 vCPUs, summing to 87 min.", "Together these used 23 vCPU-hours."]}}